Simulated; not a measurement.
{"formula": "Pt2FeAl", "space_group": "P4/mmm", "property": "optical response and colour of a metal", "method": {"name": "r²SCAN", "program": "dft", "known_error": "In our tests on 21 metals, its reflectance near 633 nm missed the measured one by 4 percentage points in the median, but by 19 to 28 in copper, TiN and AuAl₂, and in an earlier test by 38 in VN."}, "notes": ["The spectrum is that of independent particles, without local fields or spin–orbit coupling. The free electrons' damping isn't calculated, but taken as 0.1 eV. The transitions between bands are smeared by 0.1 eV, and their lifetimes, which would smooth peaks and dips, are left out.", "A reflectance is a flat surface's at normal incidence, and the colour is that of its mirror reflection in daylight. They and ε are means over polarisations. The film is free-standing and has that mean ε, and the sunlight is AM1.5G. The sphere is far smaller than the wavelength, and a value for a range is a mean over photon energy.", "These are the figures of the magnetic order that is given, and can change much with that order. The plasma energy and colour can be far off if the moments are false.", "The lowest plasmon is taken as the first energy at which ε₁ rises through zero with an ε₂ under 2, or under 5 if that zero is sharp. The strongest peak of energy loss can lie far higher. Over 8 eV ε₁ often grazes zero, so the plasmon can be many eV wide, and another zero could have counted. Its energy hasn't been tested against measurement.", "The remaining notes are on the crystal's structure and ground state.", "r²SCAN puts the magnetic metals Cr, Fe and Co too low in energy beside many of their compounds, so one that has been made can seem unstable, most of all where that element is among its competing phases.", "r²SCAN can give a metal moments that are too large, or that the real one lacks, and can choose the wrong order."], "caution": "The crystal's structure or ground state is in some doubt; see the notes after the results.", "structure": {"cell": {"a": 2.795, "c": 7.213}, "sites": [["Pt", "2g", 0, 0, 0.2606], ["Fe", "1c", 0.5, 0.5, 0], ["Al", "1d", 0.5, 0.5, 0.5]], "relaxed_in": "r²SCAN", "starting_structure": "a calculated one from the Alexandria database"}, "values": {"unscreened_plasma_energy_of_free_electrons_eV": 4.72, "least_unscreened_plasma_energy_over_polarisations_eV": 4.66, "polarisation_of_plasmon_and_onset": "none, as they are those of the mean ε", "lowest_plasmon_eV": 17.32, "interband_onset_eV": null, "reflectance_percent": {"450 nm": 59, "550 nm": 64, "633 nm": 64, "650 nm": 65}, "permittivity_at_633_nm": {"ε1": -5.3, "ε2": 24}, "interband_ε2": {"0.5 eV": 34, "0.75 eV": 44, "1 eV": 48, "1.25 eV": 44, "1.5 eV": 35, "2 eV": 23, "3 eV": 11, "5 eV": 7.4}, "plasmonic_quality_−ε1/ε2_at_633_nm": 0.22, "colour_CIELAB": {"L*": 84, "a*": -2, "b*": 4, "C*": 5}, "sunlight_absorbed_by_an_opaque_piece_percent": 37, "daylight_through_a_10_nm_film_percent": 20, "width_of_hyperbolic_range_eV": 0.0, "absorption_of_a_small_sphere_in_water_um2_per_um3": {"400 to 700 nm": 16, "700 to 1350 nm": 3.7}, "mean_interband_ε2_from_800_to_2500_nm": 42}, "ground_state": {"method": "r²SCAN", "program": "dft", "energy_above_hull_meV_per_atom": 25, "magnetic_order": "antiferromagnetic", "kind_of_order_is_decided_in_this_method": false}, "notes_on_the_results": {"notes": ["The free electrons' plasma energy is 4.72 eV (4.7 across c and 4.8 along c). The mean ε₁ first rises through zero at 0.77 eV, but with an ε₂ of 49 that is too damped to count as a plasmon. The lowest zero that is sharp, or has little loss, is the plasmon at 17.32 eV.", "Up to 8 eV, the mean ε₂ of the transitions between bands has a local peak of 48 at 1.0 eV. It is already over 1 at 0.3 eV, the lowest energy that is looked at, so no onset is given. A clear window, in which it stays under 1 just above the plasmon, is looked for only where the plasmon lies under 5 eV.", "At 633 nm, by axis, ε is 3.1 + 27i across c and −22 + 17i along c. Depending on the polarisation, it reflects 57% across c and 79% along c, a contrast of 22 points.", "The absorption of a small sphere of it in water has no strong, clear peak between 0.5 and 5 eV, but rises to 66 μm² per μm³ by 5 eV. The sphere's plasmon needs ε₁ near −3.5 and a small ε₂.", "From 1.02 eV to 2.25 eV, ε₁ is negative for one polarisation and positive for another, and that is the widest of several such stretches. But to count as hyperbolic it has to be larger in size than ε₂ in both, and no such range is 0.05 eV wide. Within that stretch it comes nearest at 1.44 eV, where ε is 8.9 + 28i across c and −31 + 51i along c.", "The remaining notes are on the crystal's structure and ground state.", "The magnetic order is undecided, since the lowest states are too close to rank with confidence."]}, "run_times": {"this_property": ["r²SCAN single point with independent-particle optics (8 atoms, 1,944 k-points, 972-point k-mesh for the optics, 123 bands, k·p interpolation between the k-points, spin-polarised): 68 s on 16 vCPUs (AMD EPYC)."]}}